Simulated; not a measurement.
{"formula": "Li2PtF6", "space_group": "P4_2/mnm", "property": "infrared spectrum", "method": {"name": "r²SCAN, from the harmonic vibrations at Γ and the Born charges", "program": "dft", "known_error": "In our tests of r²SCAN on 200 measured infrared and Raman lines of 41 crystals, half of the frequencies were within 1.6% and nine in ten within 7%, soft ones worst, but no intensity was compared with a measurement."}, "notes": ["By symmetry, the optical modes are 4A1g + 2B1g + 4B2g + 6Eg, seen in Raman spectra alone; 4A2u + 8Eu, seen in infrared spectra alone; and A1u + 2A2g + 5B1u + B2u, seen in neither.", "Only a few kinds of bond are examined in naming a mode's motion, so it may also stretch others.", "The lines are at their harmonic, transverse frequencies. Stability away from Γ wasn't calculated. Intensities are areas, averaged over directions and for a mole of the formula as it's written. A relative one has the largest as 100, and is null where symmetry forbids the line. Brackets give the direction of the field that is absorbed. Only the main shares of the kinetic energy are given.", "The values leave out spin–orbit coupling.", "The remaining notes are on the crystal's structure and ground state.", "In our tests on compounds of Rh, Ir, Pd, Pt or Au with oxygen or a halogen, the gap in r²SCAN was typically 30 to 50% narrower than HSE06's, which may itself be too wide.", "With spin–orbit coupling a gap in r²SCAN is usually too narrow, so it needn't be nearer the real one than the gap without."], "caution": "Some of these results are doubtful; see the notes after them.", "structure": {"cell": {"a": 4.625, "c": 9.115}, "sites": [["Li", "4e", 0, 0, 0.3366], ["Pt", "2a", 0, 0, 0], ["F", "4f", 0.2973, 0.2973, 0], ["F", "8j", 0.3063, 0.3063, 0.3379]], "relaxed_in": "r²SCAN", "starting_structure": "a measured one from the Crystallography Open Database"}, "values": {"infrared_active_lines": 12, "strongest_line_cm-1": 547, "its_intensity_km_per_mol": 561, "total_intensity_km_per_mol": 2455, "highest_polar_longitudinal_frequency_cm-1": 641, "lines": [{"frequency_cm-1": 49, "symmetry": "B1g", "relative_intensity": null, "raman_active": true, "kinetic_energy": "F 100%", "motion": "turns PtF₆ groups"}, {"frequency_cm-1": 70, "symmetry": "Eu (⊥ c)", "relative_intensity": 0, "raman_active": false, "kinetic_energy": "Pt 68%, F 30%", "motion": "shifts PtF₆ groups"}, {"frequency_cm-1": 96, "symmetry": "A2g", "relative_intensity": null, "raman_active": false, "kinetic_energy": "F 100%", "motion": "turns PtF₆ groups"}, {"frequency_cm-1": 103, "symmetry": "B1u", "relative_intensity": null, "raman_active": false, "kinetic_energy": "Pt 73%, F 27%", "motion": "shifts PtF₆ groups"}, {"frequency_cm-1": 145, "symmetry": "Eg", "relative_intensity": null, "raman_active": true, "kinetic_energy": "F 94%", "motion": "turns PtF₆ groups"}, {"frequency_cm-1": 172, "symmetry": "Eg", "relative_intensity": null, "raman_active": true, "kinetic_energy": "F 84%, Li 16%", "motion": "turns PtF₆ groups"}, {"frequency_cm-1": 218, "symmetry": "B1g", "relative_intensity": null, "raman_active": true, "kinetic_energy": "F 100%", "motion": "bends PtF₆ groups"}, {"frequency_cm-1": 223, "symmetry": "Eg", "relative_intensity": null, "raman_active": true, "kinetic_energy": "F 94%", "motion": "bends PtF₆ groups"}, {"frequency_cm-1": 233, "symmetry": "A2g", "relative_intensity": null, "raman_active": false, "kinetic_energy": "F 100%", "motion": "bends PtF₆ groups"}, {"frequency_cm-1": 233, "symmetry": "A1u", "relative_intensity": null, "raman_active": false, "kinetic_energy": "F 100%", "motion": "bends PtF₆ groups"}, {"frequency_cm-1": 238, "symmetry": "Eu (⊥ c)", "relative_intensity": 4, "raman_active": false, "kinetic_energy": "F 72%, Pt 19%", "motion": "bends PtF₆ groups"}, {"frequency_cm-1": 256, "symmetry": "B2u", "relative_intensity": null, "raman_active": false, "kinetic_energy": "F 100%", "motion": "bends PtF₆ groups"}, {"frequency_cm-1": 261, "symmetry": "Eu (⊥ c)", "relative_intensity": 9, "raman_active": false, "kinetic_energy": "F 81%", "motion": "bends PtF₆ groups"}, {"frequency_cm-1": 265, "symmetry": "B1u", "relative_intensity": null, "raman_active": false, "kinetic_energy": "F 70%, Li 27%", "motion": "bends PtF₆ groups"}, {"frequency_cm-1": 266, "symmetry": "Eu (⊥ c)", "relative_intensity": 57, "raman_active": false, "kinetic_energy": "F 60%, Li 38%", "motion": "bends PtF₆ groups"}, {"frequency_cm-1": 284, "symmetry": "B2g", "relative_intensity": null, "raman_active": true, "kinetic_energy": "F 92%", "motion": "bends PtF₆ groups"}, {"frequency_cm-1": 289, "symmetry": "A1g", "relative_intensity": null, "raman_active": true, "kinetic_energy": "F 100%", "motion": "bends PtF₆ groups"}, {"frequency_cm-1": 290, "symmetry": "Eg", "relative_intensity": null, "raman_active": true, "kinetic_energy": "Li 75%, F 25%"}, {"frequency_cm-1": 290, "symmetry": "A2u (∥ c)", "relative_intensity": 7, "raman_active": false, "kinetic_energy": "F 70%, Li 17%", "motion": "bends PtF₆ groups"}, {"frequency_cm-1": 316, "symmetry": "Eu (⊥ c)", "relative_intensity": 28, "raman_active": false, "kinetic_energy": "Li 65%, F 33%"}, {"frequency_cm-1": 324, "symmetry": "Eg", "relative_intensity": null, "raman_active": true, "kinetic_energy": "Li 97%"}, {"frequency_cm-1": 334, "symmetry": "Eu (⊥ c)", "relative_intensity": 61, "raman_active": false, "kinetic_energy": "Li 74%, F 26%"}, {"frequency_cm-1": 346, "symmetry": "B1u", "relative_intensity": null, "raman_active": false, "kinetic_energy": "F 93%", "motion": "bends PtF₆ groups"}, {"frequency_cm-1": 357, "symmetry": "A2u (∥ c)", "relative_intensity": 0, "raman_active": false, "kinetic_energy": "F 87%", "motion": "bends PtF₆ groups"}, {"frequency_cm-1": 382, "symmetry": "A2u (∥ c)", "relative_intensity": 92, "raman_active": false, "kinetic_energy": "Li 71%, F 28%"}, {"frequency_cm-1": 383, "symmetry": "B1u", "relative_intensity": null, "raman_active": false, "kinetic_energy": "Li 67%, F 33%"}, {"frequency_cm-1": 416, "symmetry": "A1g", "relative_intensity": null, "raman_active": true, "kinetic_energy": "Li 100%"}, {"frequency_cm-1": 498, "symmetry": "B2g", "relative_intensity": null, "raman_active": true, "kinetic_energy": "Li 83%, F 17%"}, {"frequency_cm-1": 547, "symmetry": "Eu (⊥ c)", "relative_intensity": 100, "raman_active": false, "kinetic_energy": "F 81%, Pt 18%", "motion": "stretches Pt–F antisymmetrically"}, {"frequency_cm-1": 558, "symmetry": "A2u (∥ c)", "relative_intensity": 56, "raman_active": false, "kinetic_energy": "F 81%, Pt 19%", "motion": "stretches Pt–F antisymmetrically"}, {"frequency_cm-1": 568, "symmetry": "Eu (⊥ c)", "relative_intensity": 23, "raman_active": false, "kinetic_energy": "F 81%, Pt 17%", "motion": "stretches Pt–F antisymmetrically"}, {"frequency_cm-1": 573, "symmetry": "Eg", "relative_intensity": null, "raman_active": true, "kinetic_energy": "F 100%", "motion": "stretches Pt–F antisymmetrically"}, {"frequency_cm-1": 585, "symmetry": "A1g", "relative_intensity": null, "raman_active": true, "kinetic_energy": "F 100%", "motion": "stretches Pt–F"}, {"frequency_cm-1": 588, "symmetry": "B2g", "relative_intensity": null, "raman_active": true, "kinetic_energy": "F 96%", "motion": "stretches Pt–F antisymmetrically"}, {"frequency_cm-1": 606, "symmetry": "A1g", "relative_intensity": null, "raman_active": true, "kinetic_energy": "F 100%", "motion": "stretches Pt–F"}, {"frequency_cm-1": 610, "symmetry": "B2g", "relative_intensity": null, "raman_active": true, "kinetic_energy": "F 95%", "motion": "stretches Pt–F symmetrically"}, {"frequency_cm-1": 629, "symmetry": "B1u", "relative_intensity": null, "raman_active": false, "kinetic_energy": "F 77%, Pt 19%", "motion": "stretches Pt–F antisymmetrically"}]}, "ground_state": {"method": "r²SCAN", "program": "dft", "energy_above_hull_meV_per_atom": 0, "magnetic_order": "none"}, "notes_on_the_results": {"notes": ["The second strongest line, at 382 cm⁻¹, is 92% as strong as the strongest, so a small error could make them change places.", "The Born charges, as means over directions and each element's atoms, are 1.20 for Li, 3.10 for Pt and −0.92 for F. A line's dipole needn't follow from the mean Born charges, since their principal values run from −1.85 to −0.45 for F."]}, "run_times": {"this_property": ["r²SCAN DFPT Γ-point phonons, permittivity and Born charges with their ground state (18 atoms, 75 k-points, further k-points of its own for the field's response): 31 s on 16 vCPUs (AMD EPYC)."]}}